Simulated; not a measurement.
{"formula": "Cr2MoO8", "space_group": "Cm", "property": "one free layer's structure and bands, and the energy to peel it off the crystal", "method": {"name": "r²SCAN+U+rVV10 (U = 1 eV on Cr and 2.7 eV on Mo)", "program": "dft", "known_error": "Layers with moments or a Hubbard U are all but untested against measurement, and in our tests of r²SCAN+rVV10 on others its exfoliation energies lay within the wide scatter of measurements for three crystals and 35% under the one measurement for a fourth, the gaps of 11 monolayers were on average a fifth narrower than tunnelling spectra give on a substrate (which itself narrows them), and the ionisation energies of three dichalcogenides were within 0.15 eV of the usual values on a substrate, so that with the narrow gaps their affinities came out 0.4 to 0.6 eV too large, while wide-gap BN's ionisation energy was 1.5 eV too small."}, "notes": ["A layer's two faces differ, and the crystal's layers all point one way, so the free layer's energy includes that of the field across it, which the crystal lacks.", "The gap is called direct or indirect in the zone of the layer's magnetic cell.", "X lies along the layer's a, and Y along its b.", "Here k is in the reciprocal vectors of the layer's cell.", "The layer is polar, so its ionisation energies and affinities are for its lower face and then its upper one, by the heights in its structure.", "The layer's gap and levels depend on the Hubbard U, and on the program: in our tests on three such layers, two programs' gaps differed by 0.03 to 0.5 eV.", "The layer's values leave out spin–orbit coupling.", "The free layer keeps the order of spins that it has within the crystal, and no other was tried.", "The layer was relaxed with about 14 Å of vacuum between its images, keeping its symmetry, and wasn't tested for distortions or unstable vibrations. Its cell is converged to about 0.3% by its stress, with any steps made between relaxations in fixed cells.", "The space group and the ground state are the bulk crystal's, as are the sizes of the errors in the later notes, though their warnings about the method hold for the layer too.", "The remaining notes are on the crystal's structure and ground state.", "In our tests on oxides, the gap in r²SCAN with a U missed measured ones by 0.5 eV on average, and was about as often too wide as too narrow.", "r²SCAN+U+rVV10 can choose the wrong magnetic order, or give one to a crystal that really has none."], "caution": "Some of these results are doubtful; see the notes after them.", "values": {"exfoliation_energy_meV_per_Å2": 22.6, "exfoliation_energy_meV_per_atom": 68, "layer_band_gap_eV": 1.66, "layer_gap_is_direct": null, "layer_least_direct_gap_eV": 1.66, "layer_least_direct_gap_at": "a point near k = (0.3, 0.44)", "layer_ionisation_energy_eV": [7.21, 7.77], "layer_electron_affinity_eV": [5.55, 6.11], "layer_step_in_vacuum_level_eV": 0.56, "layer_magnetic_order": "antiferromagnetic", "layer_thickness_between_outermost_nuclei_Å": 4.34, "layer_strain_when_freed_percent": {"least": -1.7, "greatest": -0.2}, "layer_spacing_in_the_crystal_Å": 4.38, "shortest_contact_between_layers_Å": 2.69}, "structure": {"free_layer": {"layer_group_in_its_standard_setting": "cm11", "cell": {"a": 3.63, "b": 17.898, "gamma": 90.0}, "columns": ["element", "x", "y", "height_Å", "moment_within_its_sphere_μB"], "atoms": [["Cr", 0.0, 0.2563, -0.624, -0.78], ["Cr", 0.5, 0.7563, -0.624, 0.78], ["Cr", 0.0, 0.6462, 0.629, 0.78], ["Cr", 0.5, 0.1462, 0.629, -0.78], ["Mo", 0.0, 0.4502, 0.451, 0.0], ["Mo", 0.5, 0.9502, 0.451, 0.0], ["O", 0.0, 0.2555, -2.168, 0.14], ["O", 0.5, 0.7555, -2.168, -0.14], ["O", 0.0, 0.7413, -0.152, -0.01], ["O", 0.5, 0.2413, -0.152, 0.01], ["O", 0.0, 0.95, -0.103, 0.0], ["O", 0.5, 0.45, -0.103, 0.0], ["O", 0.0, 0.5538, 0.036, 0.01], ["O", 0.5, 0.0538, 0.036, -0.01], ["O", 0.0, 0.3465, 0.049, -0.01], ["O", 0.5, 0.8465, 0.049, 0.01], ["O", 0.0, 0.1603, 0.128, 0.01], ["O", 0.5, 0.6603, 0.128, -0.01], ["O", 0.0, 0.4508, 2.113, 0.0], ["O", 0.5, 0.9508, 2.113, 0.0], ["O", 0.0, 0.6498, 2.168, -0.15], ["O", 0.5, 0.1498, 2.168, 0.15]], "relaxed_in": "r²SCAN+U+rVV10 (U = 1 eV on Cr and 2.7 eV on Mo)"}, "bulk_crystal": {"cell": {"a": 18.214, "b": 3.637, "c": 4.377, "beta": 91.38}, "sites": [["Cr", "2a", 0, 0, 0], ["Cr", "2a", 0.3846, 0, 0.753], ["Mo", "2a", 0.1914, 0, 0.7926], ["O", "2a", 0.0028, 0, 0.3536], ["O", "2a", 0.0897, 0, 0.8667], ["O", "2a", 0.1907, 0, 0.407], ["O", "2a", 0.294, 0, 0.8784], ["O", "2a", 0.3827, 0, 0.3996], ["O", "2a", 0.4835, 0, 0.8944], ["O", "2a", 0.6919, 0, 0.9004], ["O", "2a", 0.901, 0, 0.8605]], "relaxed_in": "r²SCAN+U+rVV10 (U = 1 eV on Cr and 2.7 eV on Mo)", "starting_structure": "a calculated one from the Alexandria database"}}, "ground_state": {"method": "r²SCAN+U+rVV10", "program": "dft", "energy_above_hull_meV_per_atom": 97, "magnetic_order": "antiferromagnetic"}, "notes_on_the_results": {"notes": ["The layer's gap comes out indirect, with its valence top at a point 0.7 of the way from Γ to X and its conduction bottom at a point near k = (0.29, 0.5), but by under 0.1 eV, too little for the method to settle.", "The layer's gap in HSE06 isn't given, since that is set up only for a layer with a gap of its own whose two faces' vacuum levels differ by under 0.5 eV.", "The cell given is the layer's magnetic one, with 2 times the area of its chemical cell.", "Its electrons with a Hubbard U keep the orbitals that they fill in the crystal.", "The shortest contact between the crystal's layers is Mo–O, which may be partly a chemical bond, unlike those in the van der Waals crystals of our tests."]}, "run_times": {"this_property": ["r²SCAN+U+rVV10 single point, 14 runs (22 atoms, spin-polarised): from 20 s (98 k-points) to 32 s (14 k-points, cell with vacuum) on 16 vCPUs (AMD EPYC), summing to 5.7 min.", "r²SCAN+U+rVV10 relaxation in a fixed cell, 4 runs (22 atoms, 14 k-points, spin-polarised, cell with vacuum): from 35 s (5 steps) to 50 s (7 steps) on 16 vCPUs (AMD EPYC), summing to 2.9 min.", "r²SCAN+U+rVV10 single point with band energies, 2 runs (22 atoms, 14 k-points, spin-polarised, cell with vacuum): 68 s (bands at 28 k-points) and 96 s (bands at 57 k-points) on 16 vCPUs (AMD EPYC).", "Together these used 3.0 vCPU-hours."]}}